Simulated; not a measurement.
{"formula": "Ga2CrSbO8", "space_group": "Cmmm", "property": "magnetic ordering temperature, exchange couplings and magnons", "method": {"name": "r²SCAN+U (U = 1 eV on Cr) fit to collinear orders' energies, with a classical Monte Carlo", "program": "The DFT code and UppASD 6.0.2", "known_error": "On oxides and fluorides with a U it was mostly too low, and came within a quarter of the measured ordering temperature for 7 of 9 in our first test but only 1 of 11 in a second, where it gave 0.1 to 2 times the measured one, and it was far too high for a ferromagnetic iodide."}, "notes": ["The couplings are from the energies of collinear orders, with the relaxed crystal held. 10 runs were made, in cells of up to 24 atoms. The k-meshes have 75 to 100 points.", "They are fitted to E = −Σ J e·e over pairs of unit vectors, so a positive J favours parallel spins. There are 5 couplings, out to 8.7 Å, which take in those of longer bonds. The fit has no separate term for one bond within that reach. They have as many terms as there are energies, so nothing tests the fit.", "The magnons are from linear spin-wave theory without anisotropy.", "The Curie–Weiss temperature is much rougher than an ordering temperature, and can have the wrong sign where couplings compete.", "A coupling's neighbours are the number of such pairs that an atom of its first site has, on average.", "With the same couplings, quantum spins S would have mean-field and Curie–Weiss temperatures (S + 1)/S times as large as these classical ones.", "With a U the couplings and magnons may still be too strong. Classical spins order too low, which can hide that in the temperature.", "The values leave out spin–orbit coupling.", "The remaining notes are on the crystal's structure and ground state.", "r²SCAN+U can choose the wrong magnetic order, or give one to a crystal that really has none."], "structure": {"cell": {"a": 6.294, "b": 6.465, "c": 5.997}, "sites": [["Ga", "4k", 0, 0, 0.2461], ["Cr", "2b", 0.5, 0, 0], ["Sb", "2c", 0.5, 0, 0.5], ["O", "4g", 0.2104, 0, 0], ["O", "4h", 0.1927, 0, 0.5], ["O", "8n", 0, 0.3068, 0.2389]], "relaxed_in": "r²SCAN+U (U = 1 eV on Cr)", "starting_structure": "a calculated one from the Alexandria database"}, "values": {"neel_temperature_K": 15, "mean_field_temperature_K": 22, "curie_weiss_temperature_K": 14, "model_keeps_the_order": true, "magnon_bandwidth_meV": 20, "fastest_magnon_speed_km_per_s": 2.3, "slowest_magnon_speed_km_per_s": 1.8, "mean_spins_with_what_they_induce_μB": {"Cr": 1.0}, "chief_couplings": [{"pair": "Cr–Cr", "distance_Å": 4.51, "neighbours": 4, "spins": "parallel", "J_meV": 1.11}, {"pair": "Cr–Cr", "distance_Å": 6.0, "neighbours": 2, "spins": "opposed", "J_meV": -0.39}, {"pair": "Cr–Cr", "distance_Å": 6.29, "neighbours": 2, "spins": "parallel", "J_meV": 0.08}, {"pair": "Cr–Cr", "distance_Å": 7.5, "neighbours": 8, "spins": "opposed", "J_meV": 0.0}, {"pair": "Cr–Cr", "distance_Å": 8.69, "neighbours": 4, "spins": "opposed", "J_meV": -0.06}]}, "ground_state": {"method": "r²SCAN+U", "program": "dft", "energy_above_hull_meV_per_atom": 70, "magnetic_order": "antiferromagnetic"}, "notes_on_the_results": {"notes": ["All of one atom's couplings add up to: Cr +5.59 meV. In such a sum each counts as positive where it favours this order. In the model, parallel spins lie 0.99 meV per spin above this order, with the structure held.", "In the model this order is stable against every small turn, so no spiral, canting or other order lies lower.", "The remaining notes are on the crystal's structure and ground state.", "In our tests on oxides of tetravalent or pentavalent Cr, so narrow a gap in r²SCAN with a U was typically a quarter of HSE06's. So it may be several times too narrow, though the only one that we could set against measurement was too wide."]}, "run_times": {"this_property": ["r²SCAN+U single point, 8 runs (24 atoms, spin-polarised): from 13 s to 16 s (both of those: 80 k-points) on 16 vCPUs (AMD EPYC), summing to 1.9 min.", "r²SCAN+U single point, 2 runs (24 atoms, 75 k-points, spin-polarised): 19 to 25 s each on 4 vCPUs (AMD EPYC).", "UppASD, classical Heisenberg Monte Carlo temperature scan with the model's ground state and spin waves (2 spins and 20 couplings per cell, supercells of some thousands of spins): 18 s on 16 vCPUs (AMD EPYC).", "Together these used 38 vCPU-minutes."]}}